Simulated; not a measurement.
{"formula": "Ba2CuTeO6", "space_group": "I4/mmm", "property": "band gap", "method": {"name": "HSE06, without phonons or spin–orbit coupling, but for the values that name the coupling", "program": "dft", "known_error": "In our tests on nine magnetic oxides of copper, HSE06's gap was always wider than the measured one, by 1.4 eV on average."}, "notes": ["Whether the gap is direct is judged in the zone of the magnetic cell, which is twice as large as the crystal's primitive cell and folds its bands.", "Excitations within a partly filled d shell can absorb light far below this gap.", "That is with the moments along c, and is only an estimate, since a magnet's band edges may be other states in the two methods.", "The remaining notes are on the crystal's structure and ground state.", "r²SCAN can choose the wrong magnetic order, or give one to a crystal that really has none."], "caution": "The crystal's structure or ground state is in some doubt; see the notes after the results.", "structure": {"cell": {"a": 5.588, "c": 8.73}, "sites": [["Ba", "4d", 0, 0.5, 0.25], ["Cu", "2a", 0, 0, 0], ["Te", "2b", 0, 0, 0.5], ["O", "4e", 0, 0, 0.2813], ["O", "8h", 0.2524, 0.2524, 0]], "relaxed_in": "r²SCAN", "starting_structure": "a calculated one from the Open Quantum Materials Database"}, "values": {"band_gap_eV": 2.96, "gap_type": "indirect", "least_direct_gap_eV": 3.09, "band_gap_with_spin_orbit_eV": 2.95, "sizes_of_the_largest_moments_within_atomic_spheres_μB": {"Cu": 0.77}}, "ground_state": {"method": "r²SCAN", "program": "dft", "energy_above_hull_meV_per_atom": 7, "band_gap_eV": 1.02, "band_gap_with_spin_orbit_eV": 1.01, "magnetic_order": "antiferromagnetic", "kind_of_order_is_decided_in_this_method": false}, "notes_on_the_results": {"notes": ["The gap with spin–orbit coupling is HSE06's, less the 0.01 eV that the coupling takes from the gap in r²SCAN on this structure.", "The remaining notes are on the crystal's structure and ground state.", "The crystal's relaxation began in space group Fm-3m with 10 atoms in the primitive cell, and didn't keep that symmetry.", "The crystal lies 7 meV per atom above another structure of this formula, one from the Materials Project in space group P-1.", "The magnetic order is undecided, since the states that were compared may fill their orbitals differently.", "Against the structure on which the magnetic orders were first compared, the lowest one's relaxation strains the crystal by up to 5.3% and shifts atoms by up to 0.12 Å."]}, "run_times": {"this_property": ["HSE06 single point with band energies (20 atoms, 32 k-points, bands at 3 k-points, spin-polarised): 80 s on 16 vCPUs (Intel Xeon)."]}}